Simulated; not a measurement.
{"step": "Hf(N(CH3)2)2Cp(NH)* + H* → Hf(N(CH3)2)Cp(NH)* + HN(CH3)2*", "abbreviations": {"Cp": "cyclopentadienyl, C5H5"}, "face": "HfN(100)", "about": "Part of a network of reactions for the thermal atomic layer deposition of HfN on itself. The slab was cut from the crystal at rev-vdW-DF2's lattice (a = 4.529 Å), and is 6.9 Å thick, with its lowest 50% of atoms held and Hf and N outermost. In rev-vdW-DF2 it had the lowest surface energy of 6 endings with the film's own formula, of 6 low-index faces that aren't polar, each in its smallest cell. In rev-vdW-DF2's tests of this slab with Cl, CO and an adatom, a finer k-mesh than the energies' moved an energy of adsorption by up to 0.02 eV (1.1%), a wider cell (where the site was the same) by 0.01 eV (0.6%), and more held layers by 0.07 eV (3.0%), where the percentages are of those energies' mean size. Its low work function can bring the program's warning of density in the vacuum, but 7.5 Å more vacuum moved the energies of NH₃, NH₂ and Br by at most 0.001 eV (0.1% of their binding). Vibrations are taken on a rigid slab, so by the reduced mass the stretch of a bond to one of its N, other than H's, can be a quarter or more too low.", "method": "Plane-wave PAW DFT in our DFT code. rev-vdW-DF2 made the structures and vibrations, from starts that learned potentials proposed, and r²SCAN+rVV10, optB88-vdW and RPBE are single points on those structures. optB88-vdW is close kin to rev-vdW-DF2, so their agreement shows little, and RPBE has no dispersion, so it binds large fragments too weakly. A star marks what is adsorbed. Each fragment is alone in its cell on a clean face, where a film that grows is crowded and rough. Energies are electronic, with no zero-point energy unless they say so. The slab is Hf60N60, with its lowest 60 atoms held, in a cell of 1.54 nm² by 25 Å, with a dipole correction. Its k-mesh is 2×2 shifted for structures and 3×3 shifted for energies, which are extrapolated from a Gaussian smearing of 0.2 eV. Each energy had a search for lower electronic states. rev-vdW-DF2's also tested for a magnet, and the other methods have spin only where it found one. Wavenumbers are with the slab held still, so by the reduced mass the stretch of a bond to one of its atoms is too low, by up to about half where that atom is much the lighter. Reactants and products are each at their lowest found, and apart, from runs that aren't among those timed here. Atoms count as bonded within 1.22 times the sum of their covalent radii plus 0.1 Å, and hollows of different stacking aren't told apart.", "search": "The learned potential PET-MAD began 18 scans and 40 guesses with the bonds half made, and refined the lowest, which it also tried at 24 other places. Another learned potential climbed from 32 copies of the lowest tops. A second search began from a low pose of Hf(N(CH3)2)2Cp(NH)* that DFT had relaxed. DFT tried 3 of the lowest paths, and a lower one may exist. Moves between sites and conformers are taken to be faster than the step. One calculator jumped between all these structures, which is the likely cause of any warning on its trajectory's energy.", "known_errors": ["Against 15 barriers of small molecules on Ru, Rh, Ir and NiAl, derived from measurements (three are those of functionals that match molecular beams, one of them RPBE), the mean absolute error was 0.41 eV (46% of the mean size) in rev-vdW-DF2, 0.50 (55%) in r²SCAN+rVV10, 0.35 (39%) in optB88-vdW and 0.16 (18%) in RPBE. On average rev-vdW-DF2 put the 7 from the gas 0.56 eV (77%) too low, the 5 splittings on the surface 0.29 eV (31%) too low and the 3 recombinations 0.28 eV (22%) too high. In rev-vdW-DF2, 29 differences between them of over 0.2 eV (0.87 on average) were 58% off, and 86% had the right sign. So rev-vdW-DF2 missed our pass mark (0.2 eV and 25%, with differences under 50% off and 85% right in sign). RPBE met it. Trends between faces are barely tested. No measured case had a halogen, a precursor or a large ligand, or was on Mo or a silicide.", "In all 26 whole reactions that were checked against tabulated enthalpies (of metal halides, carbonyls and RuO₄), all four methods put the way from the gaseous precursor to the film too far uphill, by a mean 1.6 to 1.9 eV a molecule (47% to 57% of the mean size). Their spread doesn't show this error, and how it's shared among the steps is unknown.", "A random 162 steps were searched again on PET-MAD alone, about three times as hard and from another seed. In rev-vdW-DF2 its top was over 0.1 eV lower (about 14% of a typical barrier) in 24, and that much higher in 11. Only 10 of the lower ones were converged saddles that lead to the products, and those were at most 0.5 eV lower.", "As a test of the program alone, VASP made r²SCAN+rVV10 single points on the same structures for 1099 steps of smaller fragments without spin. Its barriers differed from our DFT code's by a mean 0.004 eV (0.6% of their mean size), and by at most 0.03."], "outcome": "The top is a saddle that was converged on DFT's forces, with a negative curvature along its mode. DFT relaxations from its two sides gave the structures before and after it. Those could stop at 0.05 eV/Å, so either may be a shelf and no true minimum.", "top_above_the_reactants_eV": {"rev-vdW-DF2": 1.85, "r²SCAN+rVV10": 2.13, "optB88-vdW": 2.05, "RPBE": 1.95, "range": "0.28 eV, 14% of their mean size (0.28 eV without RPBE)"}, "reaction_energy_eV": {"rev-vdW-DF2": 0.28, "r²SCAN+rVV10": 0.65, "optB88-vdW": 0.46, "RPBE": 0.0, "range": "0.65 eV, 187% of their mean size (0.37 eV without RPBE)", "signs": "too near zero to tell"}, "rates": {"about": "By transition-state theory, at kT/h over the highest in free energy of the top and the two sides, with no tunnelling, diffusion or count of equivalent paths. Where two fragments meet, a constant is per site, and is to be multiplied by both coverages. The adsorbate's atoms vibrate harmonically on a rigid slab, with imaginary modes and those under 50 cm⁻¹ raised to that, which understates the entropy of what is loosely bound.", "°C": [200, 300, 400], "forward": {"rev-vdW-DF2_zero_point_change_to_the_top_eV": 0.0, "rev-vdW-DF2_prefactor_over_the_top_at_300_°C_per_s": "1.2e+13", "log10_rate_constant_per_s": {"rev-vdW-DF2": [-6.6, -3.2, -0.7], "r²SCAN+rVV10": [-9.6, -5.7, -2.9], "optB88-vdW": [-8.8, -4.9, -2.2], "RPBE": [-7.7, -4.1, -1.5], "range": [3.0, 2.5, 2.2], "range_without_RPBE": [3.0, 2.5, 2.2]}}, "backward": {"rev-vdW-DF2_zero_point_change_to_the_top_eV": -0.15, "rev-vdW-DF2_prefactor_over_the_top_at_300_°C_per_s": "1.8e+11", "log10_rate_constant_per_s": {"rev-vdW-DF2": [-3.9, -1.3, 0.6], "r²SCAN+rVV10": [-2.9, -0.5, 1.3], "optB88-vdW": [-4.2, -1.5, 0.4], "RPBE": [-8.0, -4.7, -2.3], "range": [5.1, 4.2, 3.6], "range_without_RPBE": [1.3, 1.0, 0.9]}}}, "in_rev-vdW-DF2": {"apart": {"Hf(N(CH3)2)2Cp(NH)*": "Hf to 4 Hf and 1 N; N to 1 Hf (×3)", "H*": "H to 1 Hf", "Hf(N(CH3)2)Cp(NH)*": "Hf to 4 Hf and 1 N; N to 1 Hf (×2)", "HN(CH3)2*": "N to 1 Hf"}, "along_the_path": {"before": {"eV_against_the_top_on_the_structures_mesh": -0.19, "parting_Hf1–N15_Å": 2.46, "forming_N15–H32_Å": 2.53, "bonded": "Hf to 4 Hf and 1 N; N to 1 Hf (×3); H to 1 N"}, "top": {"eV_against_the_top_on_the_structures_mesh": 0.0, "parting_Hf1–N15_Å": 3.52, "forming_N15–H32_Å": 1.41, "bonded": "Hf to 4 Hf and 1 N; N to 1 Hf (×3); H to 1 Hf and 1 N"}, "after": {"eV_against_the_top_on_the_structures_mesh": -0.83, "parting_Hf1–N15_Å": 5.19, "forming_N15–H32_Å": 1.03, "bonded": "Hf to 4 Hf and 1 N; N to 1 Hf (×2)"}}, "at_the_top": {"bonds_to_the_slab_Å": {"Hf1–N(s)": [2.31], "Hf1–Hf(s)": [3.18, 3.23, 3.32, 3.43], "N6–Hf(s)": [2.3], "N15–Hf(s)": [2.34], "N30–Hf(s)": [2.09], "H32–N(s)": [1.19], "H32–Hf(s)": [2.15]}, "own_bonds_Å": {"Hf1–N6": 2.24, "C2–N6": 1.47, "N6–C7": 1.47, "C11–N15": 1.45, "N15–C16": 1.46, "Hf1–C20": 2.51, "Hf1–C22": 2.56, "C20–C22": 1.42, "Hf1–C24": 2.59, "C22–C24": 1.41, "Hf1–C26": 2.56, "C24–C26": 1.42, "Hf1–C28": 2.51, "C20–C28": 1.42, "C26–C28": 1.42, "Hf1–N30": 2.04}, "bader_charge_e": -0.75, "bader_charges_e": {"Hf1": 1.86, "C2": 0.29, "N6": -1.19, "C7": 0.3, "C11": 0.31, "N15": -1.14, "C16": 0.31, "C20": -0.15, "C22": -0.14, "C24": -0.13, "C26": -0.16, "C28": -0.17, "N30": -1.43}, "work_function_eV": {"clean": 2.87, "with_it": 2.8}, "d_band_centre_of_the_bonded_atoms_when_clean_eV": 1.44, "largest_move_of_a_slab_atom_Å": 0.31, "wavenumbers_cm-1": "630i 51 66 74 85 107 113 118 125 165 188 196 211 217 222 246 248 253 260 265 267 272 280 302 347 452 471 480 498 515 562 586 601 602 690 748 758 779 831 836 848 878 903 910 1003 1016 1019 1026 1052 1055 1057 1062 1097 1097 1106 1129 1130 1183 1202 1236 1247 1356 1362 1367 1370 1383 1394 1407 1410 1422 1425 1430 1435 1442 1449 1457 1462 1491 2566 2742 2763 2765 2878 2883 2903 2911 2932 2997 3002 3032 3128 3132 3154 3158 3197 3427", "structure_Å": "Hf1 0.00 0.00 2.39; C2 2.50 2.01 2.68; H3 3.04 1.09 2.41; H4 3.01 2.89 2.21; H5 2.60 2.17 3.77; N6 1.10 1.94 2.24; C7 0.41 3.12 2.80; H8 0.89 4.06 2.44; H9 -0.65 3.10 2.50; H10 0.47 3.14 3.90; C11 -3.22 -2.56 2.70; H12 -3.44 -1.50 2.51; H13 -3.27 -2.75 3.78; H14 -4.08 -3.18 2.29; N15 -1.94 -2.93 2.12; C16 -1.35 -4.08 2.79; H17 -1.20 -3.92 3.87; H18 -0.35 -4.30 2.36; H19 -1.98 -5.00 2.70; C20 -0.57 -1.34 4.44; H21 -1.51 -1.87 4.43; C22 -0.40 -0.01 4.92; H23 -1.18 0.63 5.33; C24 0.96 0.32 4.78; H25 1.41 1.27 5.08; C26 1.64 -0.78 4.20; H27 2.70 -0.84 3.96; C28 0.69 -1.81 3.99; H29 0.90 -2.80 3.58; N30 -1.87 0.80 2.23; H31 -2.48 1.03 3.02; H32 -2.37 -3.68 1.01; Hf(s) -2.14 0.97 0.17; Hf(s) -1.29 -2.11 0.02; Hf(s) 1.80 -1.39 -0.03; Hf(s) 1.00 1.76 -0.05; N(s) -0.18 -0.16 0.10; N(s) -2.55 -4.15 -0.07"}}, "notes": ["Whatever has over nine atoms other than H is in a wider cell than the rest. Each energy is taken against its own cell's clean slab."], "run_times": ["a search for a fragment's poses with the learned potential PET-MAD (151 atoms): 1,098 s on 16 vCPUs (Intel Xeon).", "a search for a step's saddles with the learned potential PET-MAD, 2 runs (152 atoms): 2,907 to 3,276 s each on 16 vCPUs (AMD EPYC, Intel Xeon).", "rev-vdW-DF2 search for a saddle and its ends in our DFT code, with the learned potential PET-MAD choosing the steps, 2 runs (152 atoms): 1,996 to 2,584 s each on 16 vCPUs (AMD EPYC, Intel Xeon).", "rev-vdW-DF2 relaxation of a slab in our DFT code (120 atoms): 125 s on 16 vCPUs (AMD EPYC).", "a run of our DFT code that needed more memory, 2 runs (120 to 152 atoms): 217 to 1,107 s each on 16 vCPUs (AMD EPYC, Intel Xeon).", "rev-vdW-DF2 single point on a slab in our DFT code, with a search for lower electronic states, 2 runs (120 to 152 atoms): 576 to 928 s each on 32 vCPUs (AMD EPYC).", "r²SCAN+rVV10 single point on a slab in our DFT code, with a search for lower electronic states, 2 runs (120 to 152 atoms): 559 to 899 s each on 16 vCPUs (AMD EPYC, Intel Xeon).", "optB88-vdW single point on a slab in our DFT code, with a search for lower electronic states, 2 runs (120 to 152 atoms): 219 to 258 s each on 16 vCPUs (AMD EPYC, Intel Xeon).", "RPBE single point on a slab in our DFT code, with a search for lower electronic states, 2 runs (120 to 152 atoms): 162 to 723 s each on 16 vCPUs (AMD EPYC, Intel Xeon).", "rev-vdW-DF2 single point on a slab in our DFT code, with a search for lower electronic states (120 atoms): 70 s on 16 vCPUs (AMD EPYC).", "searches for saddles and their ends with a learned potential, and not DFT (152 atoms): 23 s on one shared H100.", "rev-vdW-DF2 force constants of an adsorbate by finite differences in our DFT code, 6 runs (152 atoms): 1,450 to 2,910 s each on 16 vCPUs (AMD EPYC, Intel Xeon)."]}